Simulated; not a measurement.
{"formula": "ZrTiRh2", "space_group": "P4/mmm", "property": "plasma frequency and Fermi velocity", "method": {"name": "r²SCAN", "program": "The DFT code and BoltzTraP2 26.3.1", "known_error": "In our tests on 28 metals, its plasma frequencies missed the measured ones by 13% in the median and were mostly too high, most of all in the magnets Fe and FeSn, at 1.7 and 2.6 times the measured."}, "notes": ["BoltzTraP2 interpolated the bands from 1792 irreducible k-points. The sums over the Fermi surface are at 300 K, without spin–orbit coupling. The plasma frequency is Drude's, unscreened. All electrons are taken to have one mean free path λ, which isn't calculated. Correlations that make electrons heavier are left out."], "structure": {"cell": {"a": 3.017, "c": 7.065}, "sites": [["Zr", "1a", 0, 0, 0], ["Ti", "1b", 0, 0, 0.5], ["Rh", "2h", 0.5, 0.5, 0.2844]], "relaxed_in": "r²SCAN", "starting_structure": "a calculated one from the Alexandria database"}, "values": {"plasma_frequency_eV": 4.68, "rms_fermi_velocity_1e5_m_per_s": 3.86, "resistivity_times_mean_free_path_1e-16_ohm_m2": 10.1, "lowest_plasma_frequency_eV": 4.59, "highest_plasma_frequency_eV": 4.72, "resistivity_times_mean_free_path_along_best_axis_1e-16_ohm_m2": 9.38, "resistivity_times_mean_free_path_along_worst_axis_1e-16_ohm_m2": 10.5}, "ground_state": {"method": "r²SCAN", "program": "dft", "energy_above_hull_meV_per_atom": 55, "magnetic_order": "none"}, "notes_on_the_results": {"notes": ["The plasma frequency is 4.72 eV in the ab plane and 4.59 along c, with a root mean square of 4.68. On their own k-mesh, these sums have 0.90 states per eV and atom at the Fermi level.", "The resistivity times λ is 10.5 × 10⁻¹⁶ Ω m² in the ab plane and 9.38 along c, with a harmonic mean of 10.1.", "The remaining notes are on the crystal's structure and ground state.", "The crystal lies 55 meV per atom above another structure of this formula, one built by analogy with a form of HfZrRh₂, in space group Cmcm."]}, "run_times": {"this_property": ["r²SCAN single point with band energies, 6 runs (4 atoms, 648 k-points): from 6 s (bands at 126 k-points) to 27 s (bands at 320 k-points) on 4 vCPUs (Intel Xeon), summing to 1.8 min.", "r²SCAN single point with band energies (4 atoms, 648 k-points, bands at 1,792 k-points): 10 s on 16 vCPUs (AMD EPYC).", "BoltzTraP2, band interpolation and Boltzmann transport, 4 runs (4 atoms): from 8 s (7 bands, 288 irreducible k-points) to 30 s (7 bands, 1,792 irreducible k-points) on 4 vCPUs (AMD EPYC), summing to 56 s.", "Together these used 14 vCPU-minutes."]}}